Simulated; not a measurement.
{"formula": "LaOF", "space_group": "P4/nmm", "property": "Seebeck coefficient against doping and temperature", "of": {"carriers": "electrons"}, "method": {"name": "Boltzmann equation at a constant relaxation time, on HSE06's bands with spin–orbit coupling, as our own script fitted them to its levels and r²SCAN's", "program": "The DFT code and BoltzTraP2 26.3.1"}, "notes": ["BoltzTraP2 interpolated the bands from 286 k-points that symmetry leaves distinct, and misses further points near the edges by about 2 meV.", "Each mass is that of one parabolic band with as many electrons and the same conductivity or Seebeck coefficient.", "The values without an axis are for grains of all orientations side by side.", "While one sign of carrier conducts, the coefficient depends on how the relaxation time changes with energy, and not on its length. The second set of values has scattering in proportion to the density of states, which in doped crystals missed measurements by more, nearly always falling short, and sometimes had the wrong sign.", "Doping only moves the Fermi level in the static crystal's bands, which is crude at 10²¹ per cm³. Phonon drag and polarons are left out, and whether the crystal can be so doped or so heated isn't calculated.", "The remaining notes are on the crystal's structure and ground state.", "The gap in r²SCAN is typically 20 to 30% too narrow, by our tests."], "caution": "Some of these results are doubtful; see the notes after them.", "structure": {"origin_choice": 2, "cell": {"a": 4.076, "c": 5.827}, "sites": [["La", "2c", 0.25, 0.25, 0.2156], ["O", "2a", 0.75, 0.25, 0], ["F", "2b", 0.75, 0.25, 0.5]], "relaxed_in": "r²SCAN", "starting_structure": "a calculated one from the Materials Project"}, "values": {"net_doping_per_cm3": [1e+18, 1e+19, 1e+20, 1e+21], "seebeck_coefficient_microvolt_per_K": {"300 K": [-773, -575, -377, -180], "600 K": [-830, -632, -434, -235], "900 K": [-865, -667, -469, -270]}, "seebeck_coefficient_with_scattering_by_density_of_states_microvolt_per_K": {"300 K": [-764, -566, -369, -181], "600 K": [-828, -630, -431, -233], "900 K": [-862, -664, -466, -267]}, "seebeck_coefficient_by_axis_microvolt_per_K": {"a": {"300 K": [-777, -578, -380, -182], "600 K": [-829, -630, -432, -232], "900 K": [-859, -660, -462, -263]}, "c": {"300 K": [-711, -513, -316, -131], "600 K": [-867, -670, -474, -296], "900 K": [-962, -764, -566, -373]}}, "conductivity_over_relaxation_time_1e18_per_ohm_m_s": {"300 K": [0.011, 0.11, 1.1, 11], "600 K": [0.011, 0.11, 1.1, 11], "900 K": [0.01, 0.1, 1.0, 10]}, "conductivity_over_relaxation_time_by_axis_1e18_per_ohm_m_s": {"a": {"300 K": [0.016, 0.16, 1.6, 16], "600 K": [0.015, 0.15, 1.5, 15], "900 K": [0.015, 0.15, 1.5, 14]}, "c": {"300 K": [0.0019, 0.019, 0.18, 1.4], "600 K": [0.0015, 0.015, 0.15, 1.5], "900 K": [0.0021, 0.021, 0.21, 2.2]}}, "fermi_level_above_the_conduction_band_bottom_eV": {"300 K": [-0.17, -0.11, -0.05, 0.02], "600 K": [-0.39, -0.27, -0.15, -0.02], "900 K": [-0.62, -0.44, -0.26, -0.07]}, "conductivity_mass_in_electron_masses": {"300 K": [2.5, 2.5, 2.5, 2.6], "600 K": [2.6, 2.6, 2.6, 2.6], "900 K": [2.7, 2.7, 2.7, 2.7]}, "seebeck_mass_in_electron_masses": {"300 K": [8.7, 8.7, 8.7, 8.0], "600 K": [6.8, 6.8, 6.8, 6.5], "900 K": [5.9, 5.9, 5.9, 5.8]}, "highest_power_factor_over_relaxation_time_1e10_W_per_m_K2_s": {"300 K": 35, "600 K": 59, "900 K": 76}, "doping_at_that_power_factor_per_cm3": {"300 K": 1e+21, "600 K": 1e+21, "900 K": 1e+21}, "seebeck_coefficient_at_that_power_factor_microvolt_per_K": {"300 K": -180, "600 K": -235, "900 K": -270}, "gap_of_these_bands_eV": 6.36}, "ground_state": {"method": "r²SCAN", "program": "dft", "energy_above_hull_meV_per_atom": 0, "magnetic_order": "none"}, "notes_on_the_results": {"notes": ["The bands are r²SCAN's, corrected by a fit to HSE06's own levels at 83 k-points. Near the edges the fit misses a point that is left out of it by about 14 meV, on average.", "The bands have a gap of 6.36 eV, against a gap of 5.05 eV in r²SCAN with spin–orbit coupling. HSE06 places f bands only roughly, so these results would be unreliable if the narrow f bands of La lay near a band edge, which this calculation doesn't tell.", "Within 0.3 eV of their bottom, the conduction bands have minima at M (one valley, shared by 2 bands) and at Γ (one valley, 0.14 eV higher). Valleys with a barrier of under 15 meV between them count as one.", "The highest power factor is sought among the dopings of 10¹⁷ to 10²¹ per cm³ that give the coefficient the carriers' own sign, and leave the Fermi level within 0.5 eV of the gap. At 300, 600 and 900 K it is still rising at one of those limits."], "on_the_method": {"known_error": "In our only tests with gaps over 1 eV in r²SCAN, on three oxides and TiCoSb, whose gaps reach 2.2 eV, it fell short of all 14 measured coefficients, typically by a third."}}, "run_times": {"this_property": ["r²SCAN+SOC single point with band energies, 5 runs (6 atoms, 96 k-points): from 8 s (bands at 9 k-points) to 21 s (bands at 50 k-points) on 4 vCPUs (AMD EPYC), summing to 66 s.", "r²SCAN+SOC single point with band energies, 2 runs (6 atoms, 96 k-points): 10 s (bands at 73 k-points) and 12 s (bands at 163 k-points) on 16 vCPUs (AMD EPYC).", "Gaussian-process model of a hybrid's correction to the bands, 4 runs: 2 to 3 s each on 4 vCPUs, summing to 9 s.", "HSE06+SOC single point with band energies, 3 runs (6 atoms, 64 k-points, light settings): from 40 s to 55 s (both of those: bands at 20 k-points) on 16 vCPUs (AMD EPYC), summing to 2.4 min.", "BoltzTraP2, band interpolation and Boltzmann transport (6 atoms, 7 bands, 286 irreducible k-points): 15 s on 4 vCPUs (Intel Xeon).", "BoltzTraP2, band interpolation and search for valleys (6 atoms, 7 bands, 286 irreducible k-points): 13 s on 4 vCPUs (Intel Xeon).", "Together these used 51 vCPU-minutes."]}}